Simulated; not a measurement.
{"material": "Sb(0001) on WSi₂(001) (molybdenum disilicide structure)", "family": "metal films on silicides and a germanide", "design": {"metal": "Sb(0001)", "substrate": "WSi2(001)"}, "interface": "Sb(0001) on WSi₂(001) (molybdenum disilicide structure)", "metal_structure": "α-arsenic", "model": "A clean film on a clean face, at 0 K. It is strained to a common cell with at least six of its atoms to a layer, and never to a smaller one or a multiple of that, even where the two lattices match, so it usually meets the face at many different sites. The work of adhesion is the work to part them, or twice the metal's surface energy if that is less. The contact angle follows from it by the Young–Dupré equation.", "method": "r²SCAN+rVV10 with PAW at 450 eV, in the DFT code. The learned potential PET-MAD searched for the face's reconstruction and the film's placing, and DFT relaxed the lowest that it found, with the ceramic's lower half held and the film's outer layers rigid. There is no dipole correction. Each material's crystal and surface energy, and an insulator's band edges, were calculated once beforehand, and aren't among this design's timed runs.", "check_against_measurements": {"summary": "No measurement of wetting was found for these crystals, so the values are unchecked. On insulating oxides and halides, the same method's changes were 0.73 J/m² off, against 0.84 for predicting none.", "properties": {}}, "work_of_adhesion_J_per_m2": 0.6, "work_to_part_J_per_m2": 1.11, "work_to_part_before_sides_relax_J_per_m2": 1.21, "work_to_part_by_PET_MAD_J_per_m2": 0.62, "given_back_as_sides_relax_J_per_m2": {"film": 0.07, "ceramic": 0.03}, "contact_angle_degrees": 0, "metal_surface_energy_J_per_m2": 0.3, "ceramic_surface_energy_mean_of_both_faces_J_per_m2": 2.97, "first_layer_above_highest_ceramic_atom_angstrom": 2.32, "first_layer_to_nearest_ceramic_atom": {"Sb–Si": {"least_angstrom": 2.67, "mean_angstrom": 2.71, "film_atoms": 7, "film_atoms_near_the_least": 7, "near_means_within_angstrom": 0.35}, "Sb–W": {"least_angstrom": 3.81, "mean_angstrom": 3.91, "film_atoms": 7, "film_atoms_near_the_least": 7, "near_means_within_angstrom": 0.35}}, "in_the_top_angstrom_of_a_cell_of_the_bare_face": "1 Si", "area_angstrom2": 113.0, "film_principal_strains": [0.0475, -0.0497], "angle_as_laid_between_film_shortest_in_plane_bond_and_face_shortest_repeat_degrees": 12.5, "k_mesh": [6, 1, 1], "crystals": ["WSi₂ is indexed in I4/mmm, with a = 3.205 Å, c = 7.796 Å, as DFT relaxed it. It started from the Crystallography Open Database's entry 1532195, which PET-MAD relaxed first.", "Sb is indexed in R-3m, with a = 4.328 Å, c = 11.344 Å, as DFT relaxed it. It started from the Crystallography Open Database's entry 9009655, which PET-MAD relaxed first."], "structure_relaxed_by_PET_MAD": {"cell_angstrom": [[3.205, 3.205, 0.0], [-16.027, 19.233, 0.0], [0.0, 0.0, 32.832]], "elements": ["Si", "Si", "Si", "Si", "Si", "Si", "Si", "Si", "Si", "Si", "Si", "W", "W", "W", "W", "W", "W", "W", "W", "W", "W", "W", "Si", "Si", "Si", "Si", "Si", "Si", "Si", "Si", "Si", "Si", "Si", "Si", "Si", "Si", "Si", "Si", "Si", "Si", "Si", "Si", "Si", "Si", "W", "W", "W", "W", "W", "W", "W", "W", "W", "W", "W", "Si", "Si", "Si", "Si", "Si", "Si", "Si", "Si", "Si", "Si", "Si", "Si", "Si", "Si", "Si", "Si", "Si", "Si", "Si", "Si", "Si", "Si", "W", "W", "W", "W", "W", "W", "W", "W", "W", "W", "W", "Si", "Si", "Si", "Si", "Si", "Si", "Si", "Si", "Si", "Si", "Si", "Sb", "Sb", "Sb", "Sb", "Sb", "Sb", "Sb", "Sb", "Sb", "Sb", "Sb", "Sb", "Sb", "Sb", "Sb", "Sb", "Sb", "Sb", "Sb", "Sb", "Sb", "Sb", "Sb", "Sb", "Sb", "Sb", "Sb", "Sb", "Sb", "Sb", "Sb", "Sb", "Sb", "Sb", "Sb", "Sb", "Sb", "Sb", "Sb", "Sb", "Sb", "Sb"], "positions_angstrom": [[-11.219, 17.63, 5.5], [-14.425, 17.63, 5.5], [-8.014, 14.424, 5.5], [-11.219, 14.424, 5.5], [-4.808, 11.219, 5.5], [-8.014, 11.219, 5.5], [-1.603, 8.013, 5.5], [-4.808, 8.013, 5.5], [1.602, 1.603, 5.5], [1.602, 4.808, 5.5], [-1.603, 4.808, 5.5], [-12.822, 16.027, 6.761], [-12.822, 19.233, 6.761], [-9.616, 12.822, 6.761], [-9.616, 16.027, 6.761], [-6.411, 9.616, 6.761], [-6.411, 12.822, 6.761], [-3.206, 6.411, 6.761], [-3.206, 9.616, 6.761], [-0.0, 0.0, 6.761], [-0.0, 3.206, 6.761], [-0.0, 6.411, 6.761], [-11.219, 17.63, 8.028], [-14.424, 17.63, 8.028], [-8.014, 14.424, 8.028], [-11.219, 14.424, 8.028], [-4.808, 11.219, 8.028], [-8.014, 11.219, 8.028], [-1.603, 8.014, 8.028], [-4.808, 8.014, 8.028], [1.603, 1.603, 8.028], [1.603, 4.808, 8.028], [-1.603, 4.808, 8.028], [-12.822, 16.027, 9.328], [-12.822, 19.233, 9.328], [-9.616, 12.822, 9.328], [-9.616, 16.027, 9.328], [-6.411, 9.616, 9.328], [-6.411, 12.822, 9.328], [-3.205, 6.411, 9.328], [-3.205, 9.616, 9.328], [0.0, 0.0, 9.328], [0.0, 3.206, 9.328], [-0.0, 6.411, 9.328], [-11.219, 17.63, 10.631], [-14.424, 17.63, 10.631], [-8.014, 14.424, 10.631], [-11.219, 14.424, 10.631], [-4.808, 11.219, 10.631], [-8.014, 11.219, 10.631], [-1.603, 8.014, 10.631], [-4.808, 8.014, 10.631], [1.603, 1.603, 10.631], [1.603, 4.808, 10.631], [-1.603, 4.808, 10.631], [-12.828, 16.017, 11.929], [-12.825, 19.228, 11.925], [-9.612, 12.827, 11.924], [-9.619, 16.022, 11.927], [-6.406, 9.618, 11.926], [-6.4, 12.826, 11.929], [-3.207, 6.405, 11.923], [-3.21, 9.612, 11.921], [0.006, 0.003, 11.925], [0.009, 3.214, 11.926], [0.004, 6.415, 11.924], [-11.236, 17.606, 13.234], [-14.434, 17.616, 13.237], [-7.998, 14.43, 13.232], [-11.231, 14.413, 13.248], [-4.801, 11.224, 13.248], [-7.991, 11.231, 13.233], [-1.612, 8.001, 13.227], [-4.819, 7.998, 13.222], [1.611, 1.615, 13.236], [1.624, 4.827, 13.227], [-1.594, 4.816, 13.24], [-12.845, 15.999, 14.504], [-12.838, 19.213, 14.489], [-9.596, 12.83, 14.488], [-9.636, 16.014, 14.499], [-6.401, 9.622, 14.501], [-6.387, 12.838, 14.511], [-3.225, 6.402, 14.487], [-3.213, 9.587, 14.478], [3.21, 3.226, 14.496], [0.025, 3.228, 14.5], [0.008, 6.426, 14.494], [-11.255, 17.608, 15.792], [-14.459, 17.611, 15.774], [-7.992, 14.45, 15.77], [-11.211, 14.386, 15.824], [-4.771, 11.195, 15.823], [-7.99, 11.238, 15.791], [-1.608, 7.999, 15.791], [-4.838, 7.992, 15.754], [1.614, 1.605, 15.799], [1.626, 4.854, 15.781], [-1.581, 4.835, 15.788], [-2.057, 6.711, 18.141], [2.018, 5.708, 18.352], [-13.02, 20.924, 18.138], [-7.142, 11.718, 18.321], [-3.078, 10.895, 18.147], [-12.061, 16.822, 18.296], [-8.031, 15.974, 18.13], [0.195, 7.395, 19.809], [1.308, 3.351, 19.822], [-13.712, 18.64, 19.782], [-4.627, 12.635, 19.881], [-3.75, 8.484, 19.717], [-9.782, 17.524, 19.872], [-8.914, 13.437, 19.758], [-1.484, 9.311, 22.041], [-0.568, 5.19, 22.041], [0.348, 1.068, 22.041], [-6.521, 14.348, 22.041], [-5.605, 10.227, 22.041], [-11.558, 19.385, 22.041], [-10.642, 15.264, 22.041], [-2.247, 6.868, 23.551], [1.874, 5.953, 23.551], [-13.237, 21.064, 23.551], [-7.284, 11.906, 23.551], [-3.163, 10.99, 23.551], [-12.321, 16.943, 23.551], [-8.2, 16.027, 23.551], [0.195, 7.632, 25.822], [1.111, 3.51, 25.822], [-14.0, 18.622, 25.822], [-4.842, 12.669, 25.822], [-3.926, 8.548, 25.822], [-9.879, 17.706, 25.822], [-8.963, 13.585, 25.822], [-1.484, 9.311, 27.332], [-0.568, 5.19, 27.332], [0.348, 1.068, 27.332], [-6.521, 14.348, 27.332], [-5.605, 10.227, 27.332], [-11.558, 19.385, 27.332], [-10.642, 15.264, 27.332]]}, "structure_relaxed_by_DFT": {"cell_angstrom": [[3.205, 3.205, 0.0], [-16.027, 19.233, 0.0], [0.0, 0.0, 32.832]], "elements": ["Si", "Si", "Si", "Si", "Si", "Si", "Si", "Si", "Si", "Si", "Si", "W", "W", "W", "W", "W", "W", "W", "W", "W", "W", "W", "Si", "Si", "Si", "Si", "Si", "Si", "Si", "Si", "Si", "Si", "Si", "Si", "Si", "Si", "Si", "Si", "Si", "Si", "Si", "Si", "Si", "Si", "W", "W", "W", "W", "W", "W", "W", "W", "W", "W", "W", "Si", "Si", "Si", "Si", "Si", "Si", "Si", "Si", "Si", "Si", "Si", "Si", "Si", "Si", "Si", "Si", "Si", "Si", "Si", "Si", "Si", "Si", "W", "W", "W", "W", "W", "W", "W", "W", "W", "W", "W", "Si", "Si", "Si", "Si", "Si", "Si", "Si", "Si", "Si", "Si", "Si", "Sb", "Sb", "Sb", "Sb", "Sb", "Sb", "Sb", "Sb", "Sb", "Sb", "Sb", "Sb", "Sb", "Sb", "Sb", "Sb", "Sb", "Sb", "Sb", "Sb", "Sb", "Sb", "Sb", "Sb", "Sb", "Sb", "Sb", "Sb", "Sb", "Sb", "Sb", "Sb", "Sb", "Sb", "Sb", "Sb", "Sb", "Sb", "Sb", "Sb", "Sb", "Sb"], "positions_angstrom": [[-11.219, 17.63, 5.5], [-14.425, 17.63, 5.5], [-8.014, 14.424, 5.5], [-11.219, 14.424, 5.5], [-4.808, 11.219, 5.5], [-8.014, 11.219, 5.5], [-1.603, 8.013, 5.5], [-4.808, 8.013, 5.5], [1.602, 1.603, 5.5], [1.602, 4.808, 5.5], [-1.603, 4.808, 5.5], [-12.822, 16.027, 6.761], [-12.822, 19.233, 6.761], [-9.616, 12.822, 6.761], [-9.616, 16.027, 6.761], [-6.411, 9.616, 6.761], [-6.411, 12.822, 6.761], [-3.206, 6.411, 6.761], [-3.206, 9.616, 6.761], [-0.0, 0.0, 6.761], [-0.0, 3.206, 6.761], [-0.0, 6.411, 6.761], [-11.219, 17.63, 8.028], [-14.424, 17.63, 8.028], [-8.014, 14.424, 8.028], [-11.219, 14.424, 8.028], [-4.808, 11.219, 8.028], [-8.014, 11.219, 8.028], [-1.603, 8.014, 8.028], [-4.808, 8.014, 8.028], [1.603, 1.603, 8.028], [1.603, 4.808, 8.028], [-1.603, 4.808, 8.028], [-12.822, 16.027, 9.328], [-12.822, 19.233, 9.328], [-9.616, 12.822, 9.328], [-9.616, 16.027, 9.328], [-6.411, 9.616, 9.328], [-6.411, 12.822, 9.328], [-3.205, 6.411, 9.328], [-3.205, 9.616, 9.328], [0.0, 0.0, 9.328], [0.0, 3.206, 9.328], [0.0, 6.411, 9.328], [-11.219, 17.63, 10.631], [-14.424, 17.63, 10.631], [-8.014, 14.424, 10.631], [-11.219, 14.424, 10.631], [-4.808, 11.219, 10.631], [-8.014, 11.219, 10.631], [-1.603, 8.014, 10.631], [-4.808, 8.014, 10.631], [1.603, 1.603, 10.631], [1.603, 4.808, 10.631], [-1.603, 4.808, 10.631], [-12.828, 16.022, 11.937], [-12.828, 19.227, 11.934], [-9.614, 12.828, 11.932], [-9.617, 16.027, 11.935], [-6.413, 9.613, 11.934], [-6.408, 12.822, 11.936], [-3.206, 6.409, 11.933], [-3.213, 9.612, 11.931], [0.0, -0.001, 11.932], [0.002, 3.213, 11.934], [0.004, 6.417, 11.935], [-11.237, 17.612, 13.239], [-14.442, 17.614, 13.249], [-8.001, 14.435, 13.24], [-11.227, 14.425, 13.253], [-4.814, 11.216, 13.257], [-8.003, 11.227, 13.237], [-1.61, 8.005, 13.235], [-4.827, 7.995, 13.234], [1.601, 1.609, 13.238], [1.617, 4.828, 13.236], [-1.595, 4.824, 13.26], [-12.841, 16.005, 14.499], [-12.845, 19.206, 14.508], [-9.592, 12.833, 14.503], [-9.634, 16.034, 14.511], [-6.424, 9.616, 14.514], [-6.403, 12.832, 14.502], [-3.226, 6.413, 14.496], [-3.22, 9.579, 14.491], [3.194, 3.222, 14.5], [0.024, 3.22, 14.497], [0.013, 6.434, 14.519], [-11.249, 17.626, 15.803], [-14.484, 17.609, 15.812], [-8.006, 14.469, 15.789], [-11.193, 14.394, 15.844], [-4.791, 11.178, 15.852], [-8.014, 11.221, 15.801], [-1.601, 7.996, 15.798], [-4.87, 8.006, 15.783], [1.617, 1.586, 15.804], [1.604, 4.846, 15.793], [-1.57, 4.844, 15.85], [-2.034, 6.637, 18.104], [2.084, 5.804, 18.258], [-12.962, 20.934, 18.11], [-7.066, 11.732, 18.239], [-3.042, 10.868, 18.134], [-12.076, 16.788, 18.217], [-8.008, 15.936, 18.118], [0.227, 7.421, 19.785], [1.411, 3.432, 19.799], [-13.72, 18.613, 19.744], [-4.554, 12.653, 19.867], [-3.772, 8.398, 19.695], [-9.784, 17.472, 19.842], [-8.839, 13.454, 19.72], [-1.479, 9.322, 21.99], [-0.563, 5.201, 21.99], [0.353, 1.08, 21.99], [-6.516, 14.359, 21.99], [-5.6, 10.238, 21.99], [-11.553, 19.396, 21.99], [-10.637, 15.275, 21.99], [-2.242, 6.88, 23.5], [1.879, 5.964, 23.5], [-13.232, 21.076, 23.5], [-7.279, 11.917, 23.5], [-3.158, 11.001, 23.5], [-12.316, 16.954, 23.5], [-8.195, 16.038, 23.5], [0.2, 7.643, 25.771], [1.116, 3.522, 25.771], [-13.995, 18.633, 25.771], [-4.837, 12.68, 25.771], [-3.921, 8.559, 25.771], [-9.874, 17.718, 25.771], [-8.958, 13.596, 25.771], [-1.479, 9.322, 27.282], [-0.563, 5.201, 27.282], [0.353, 1.08, 27.282], [-6.516, 14.359, 27.282], [-5.6, 10.238, 27.282], [-11.553, 19.396, 27.282], [-10.637, 15.275, 27.282]]}, "work_of_adhesion_is_capped": "The calculated work to part is larger than the metal's own work of cohesion, so the work of adhesion is the latter. The work to part is the interface's, and a margin of under about 0.1 J/m² doesn't settle which would break first.", "run_times": ["search of a film's placings with PET-MAD (141 atoms): 85 s on 16 vCPUs (AMD EPYC).", "r²SCAN+rVV10 relaxation of a slab, 5 runs (42 to 141 atoms): 55 to 256 s each on 16 vCPUs (AMD EPYC)."]}